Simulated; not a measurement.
{"formula": "BaHfV2O8", "space_group": "P-3m1", "property": "band gap under pressure", "method": {"name": "r²SCAN, from cells of slightly less and more volume with the shape and atoms relaxed, at 0 K", "program": "dft", "known_error": "In our tests of r²SCAN on nine mostly stiff crystals without moments, the gap's dE/d ln V was on average 1.0 eV from the measured one and its dE/dP 7 meV per GPa, though a soft crystal's error per GPa can be many times that."}, "notes": ["The slopes leave out spin–orbit coupling, which can change them.", "The remaining notes are on the crystal's structure and ground state.", "In our tests on thirteen oxides of pentavalent V, the gap in r²SCAN was from 13% narrower than the measured one to 30% wider, and more often wider."], "caution": "Some of these results are doubtful; see the notes after them.", "values": {"gap_slope_with_pressure_meV_per_GPa": 13.4, "gap_slope_with_log_volume_eV": -0.93, "least_direct_gap_slope_with_log_volume_eV": -0.93, "hydrostatic_bulk_modulus_GPa": 69.4}, "structure": {"cell": {"a": 5.615, "c": 7.291}, "sites": [["Ba", "1a", 0, 0, 0], ["Hf", "1b", 0, 0, 0.5], ["V", "2d", "1/3", "2/3", 0.2482], ["O", "2d", "1/3", "2/3", 0.0231], ["O", "6i", 0.1644, 0.8356, 0.3215]], "relaxed_in": "r²SCAN", "starting_structure": "a calculated one, made by putting other elements into a structure from the Materials Project or the Crystallography Open Database and relaxing it with the learned potential PET-OMat"}, "ground_state": {"method": "r²SCAN", "program": "dft", "energy_above_hull_meV_per_atom": 0, "band_gap_eV": 3.54, "band_gap_with_spin_orbit_eV": 3.5, "magnetic_order": "none"}, "notes_on_the_results": {"notes": ["With 2% less and more volume (steps of 0.02 in ln V), and the shape and atoms relaxed, the pressure changes by +1.47 and −1.30 GPa, which is a bulk modulus of 69.4 GPa. Each 1% of volume changes a by 0.24% and c by 0.53%.", "The r²SCAN gap changes by +18 meV when squeezed and by −19 meV when stretched, so dE/d ln V is −0.93 eV and dE/dP is 13.4 meV per GPa.", "The gap stays direct, so the least direct gap has nearly the same slope.", "A slope of under 1 eV in the volume is within the method's error, so even its sign is unsure."]}, "run_times": {"this_property": ["r²SCAN relaxation in a fixed cell, 5 runs (12 atoms, 240 k-points): from 7 s (1 step) to 16 s (5 steps) on 16 vCPUs (AMD EPYC), summing to 58 s.", "r²SCAN single point with band energies, 3 runs (12 atoms): from 11 s (4×4×4 k-mesh, bands at 29 k-points) to 14 s (4×4×4 k-mesh, bands at 35 k-points) on 4 vCPUs (AMD EPYC), summing to 37 s.", "Together these used 18 vCPU-minutes."]}}